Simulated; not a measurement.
{"material": "amorphous Ta₇₆Nb₂₄ oxide", "nominal_atomic_percent": {"Nb": 6.86, "O": 71.43, "Ta": 21.71}, "how_its_cells_were_made": "The learned potential PET-MAD-S 1.6 cooled 6 melts of about 98 atoms (starting temperature 3900 to 4300 K) at 86 to 95 K/ps, with its pressure corrected to DFT's, to 45% of their starting temperature, and then to 300 K in a few ps. VASP, in r²SCAN+rVV10 without spin, then relaxed each glass's atoms and volume at 0 K. Springs kept the hot anions from pairing. So fast a quench leaves more disorder than a real glass has, and the composition may really crystallise or unmix.", "cell": "Number 5 of 6. One cell's values scatter about the glass's.", "atoms_in_the_cell": {"Nb": 7, "O": 70, "Ta": 21}, "structure": {"method": "A learned potential's quench, last relaxed in r²SCAN+rVV10 by our DFT code.", "cubic_cell_side_angstrom": 11.14, "positions_angstrom": {"Nb": [[9.9, 10.62, 7.81], [8.36, 8.23, 5.87], [3.62, 9.24, 3.72], [0.46, 2.34, 0.95], [5.88, 5.24, 3.17], [3.12, 4.61, 4.89], [6.06, 8.61, 1.14]], "O": [[3.1, 5.94, 6.47], [5.79, 4.17, 1.42], [2.23, 2.68, 1.95], [6.94, 1.43, 8.86], [10.0, 2.41, 11.09], [6.05, 4.83, 9.8], [4.95, 0.91, 6.63], [2.01, 9.18, 10.98], [8.13, 8.81, 1.7], [9.7, 10.57, 0.54], [4.26, 3.03, 5.21], [11.13, 8.37, 0.99], [10.62, 9.68, 3.43], [7.53, 1.46, 0.32], [1.94, 2.32, 7.91], [8.28, 4.76, 6.65], [10.78, 9.46, 9.23], [6.17, 6.57, 1.72], [7.86, 9.97, 5.07], [1.72, 3.61, 5.68], [6.27, 10.48, 1.76], [7.28, 4.54, 3.85], [0.13, 7.26, 3.8], [7.22, 9.57, 10.61], [8.36, 3.76, 9.12], [2.6, 8.01, 2.39], [9.52, 0.67, 9.24], [1.27, 0.37, 11.06], [10.33, 4.78, 4.5], [1.8, 5.36, 3.82], [6.07, 7.41, 10.63], [5.88, 10.06, 8.35], [5.67, 5.23, 7.15], [1.69, 9.48, 4.77], [4.0, 4.33, 3.06], [5.08, 7.7, 8.14], [10.91, 3.66, 2.11], [10.2, 9.45, 6.09], [10.46, 3.0, 6.64], [8.76, 0.58, 6.8], [5.12, 1.95, 2.89], [7.69, 6.78, 8.65], [4.01, 1.23, 0.59], [0.19, 0.91, 2.19], [6.7, 7.49, 6.0], [0.34, 0.3, 7.29], [1.85, 1.07, 4.89], [1.12, 5.86, 1.28], [8.53, 0.53, 2.89], [2.42, 10.58, 2.58], [4.0, 8.32, 5.36], [2.93, 4.93, 8.73], [3.68, 11.05, 9.38], [7.04, 1.62, 4.91], [9.73, 6.31, 2.08], [8.67, 7.77, 4.08], [3.86, 4.0, 11.1], [5.12, 8.53, 2.85], [1.33, 7.74, 6.88], [4.48, 2.37, 9.06], [8.31, 9.11, 7.82], [4.46, 10.85, 4.28], [10.51, 0.95, 4.81], [3.67, 6.59, 0.25], [9.91, 6.96, 6.19], [4.48, 9.41, 0.4], [4.87, 5.88, 4.69], [1.49, 6.99, 9.77], [0.18, 5.32, 7.77], [1.45, 2.99, 10.58]], "Ta": [[5.26, 0.72, 8.4], [2.84, 3.21, 9.34], [0.88, 11.09, 3.64], [10.07, 4.85, 6.31], [8.46, 2.07, 9.91], [5.16, 1.45, 4.7], [7.16, 5.09, 8.24], [4.02, 2.91, 1.61], [0.09, 5.35, 2.85], [7.96, 11.03, 1.28], [2.03, 7.38, 0.74], [1.69, 6.29, 8.12], [0.89, 1.94, 6.33], [5.26, 5.56, 0.14], [6.77, 8.58, 9.06], [0.36, 8.29, 5.39], [0.13, 9.92, 10.93], [3.22, 10.79, 11.13], [4.83, 6.94, 6.46], [8.6, 0.52, 4.88], [9.73, 8.15, 2.52]]}}, "density": {"method": "The volume that VASP's r²SCAN+rVV10 gave after the learned potential's quench.", "known_error": "It was 4% from the measured density (root mean square) in 45 oxide glasses and dense films.", "g_per_cm3": 6.69}, "thermal_conductivity": {"method": "Calculated by the harmonic theory of Allen and Feldman, in r²SCAN+rVV10 without spin, by our plane-wave PAW DFT code. That relaxed the cell's atoms again at its volume, to 0.003 eV/Å, and found its force constants by perturbation theory, at 500 eV and Γ. They were interpolated to 4×4×4 wavevectors, with the long-ranged forces of the Born charges. A mode's diffusivity sums its couplings to the others by the heat flux, and we gave that sum's delta function a Gaussian's standard deviation of 1.1 meV, which is four spacings of the lower half of the modes. The modes have Bose–Einstein statistics, and the structure is frozen at every temperature. Anharmonicity, the long free paths of sound waves, any electrons' heat and a film's interfaces are left out.", "known_error": "It usually reads low, and it failed its check on films. For about 55 bulk oxide glasses at room temperature, it gave a median 0.8 of the measured value, and 0.65 to 1.1 for eight in ten. About a quarter of those were measured as diffusivities, which we multiplied by our own heat capacities. For 19 oxide and nitride films the median was 0.8 too, but that range was 0.5 to 1.6, and it predicted the changes between one laboratory's films no better than assuming none. In–Zn and In–Ga–Zn oxides read 0.45 to 0.75, and no oxide of Hf or Zr could be checked. Other temperatures are nearly unchecked, and the cold values can be much lower still, as Si₃N₄'s was at 100 K.", "at_300_k_w_per_m_k": 0.707, "along_x_y_and_z_at_300_k_w_per_m_k": [0.647, 0.72, 0.754], "by_temperature_w_per_m_k": {"100 K": 0.372, "150 K": 0.503, "200 K": 0.594, "250 K": 0.659, "300 K": 0.707, "400 K": 0.77, "500 K": 0.808, "600 K": 0.831}}, "dielectric_response": {"method": "Perturbation theory in r²SCAN+rVV10 by our DFT code, on a shifted 2×2×2 mesh, with the ions' part from the harmonic modes at Γ. One soft mode can dominate that part in a cell.", "known_error": "These weren't themselves checked against measurements. In 356 oxide cells both constants were a median 2% above those of a method in VASP, whose static constant erred by about 25% against measured oxides. That one was 1.6 to 1.8 times too high for five of nine films with much La or Zr, and only 0.4 to 0.6 of the four highest measured constants, those of Nb₂O₅, SrTa₂O₆, LaLuO₃ and a bismuth borate.", "electronic_dielectric_constant": 4.45, "static_dielectric_constant": 24.4, "mean_born_charges_e": {"Nb": 6.41, "O": -2.58, "Ta": 6.46}}, "run_times": ["r²SCAN+rVV10 relaxation, perturbation theory with a field and Allen–Feldman sums in our DFT code (98 atoms): 635 s on 16 vCPUs (Intel Xeon)."]}